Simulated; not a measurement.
{"formula": "Zr6CoRh2", "space_group": "Amm2", "property": "plasma frequency and Fermi velocity", "method": {"name": "r²SCAN", "program": "The DFT code and BoltzTraP2 26.3.1", "known_error": "In our tests on 28 metals, its plasma frequencies missed the measured ones by 13% in the median and were mostly too high, most of all in the magnets Fe and FeSn, at 1.7 and 2.6 times the measured."}, "notes": ["BoltzTraP2 interpolated the bands from 215 irreducible k-points. The sums over the Fermi surface are at 300 K, without spin–orbit coupling. The plasma frequency is Drude's, unscreened. All electrons are taken to have one mean free path λ, which isn't calculated. Correlations that make electrons heavier are left out.", "The remaining notes are on the crystal's structure and ground state.", "r²SCAN puts the magnetic metals Cr, Fe and Co too low in energy beside many of their compounds, so one that has been made can seem unstable, most of all where that element is among its competing phases."], "values": {"plasma_frequency_eV": 2.56, "rms_fermi_velocity_1e5_m_per_s": 2.48, "resistivity_times_mean_free_path_1e-16_ohm_m2": 20.4, "lowest_plasma_frequency_eV": 1.69, "highest_plasma_frequency_eV": 3.51, "resistivity_times_mean_free_path_along_best_axis_1e-16_ohm_m2": 12.1, "resistivity_times_mean_free_path_along_worst_axis_1e-16_ohm_m2": 39.6}, "structure": {"cell": {"a": 3.382, "b": 14.117, "c": 7.313}, "sites": [["Zr", "2a", 0, 0, 0], ["Zr", "2b", 0.5, 0, 0.3577], ["Zr", "4d", 0, 0.1869, 0.3328], ["Zr", "4e", 0.5, 0.1307, 0.6978], ["Co", "2a", 0, 0, 0.6299], ["Rh", "4e", 0.5, 0.1606, 0.0479]], "relaxed_in": "r²SCAN", "starting_structure": "a calculated one from the Alexandria database"}, "ground_state": {"method": "r²SCAN", "program": "dft", "energy_above_hull_meV_per_atom": 63, "magnetic_order": "none"}, "notes_on_the_results": {"notes": ["The plasma frequency is 3.51 eV along a, 2.13 along b and 1.69 along c, with a root mean square of 2.56. On their own k-mesh, these sums have 0.79 states per eV and atom at the Fermi level.", "The resistivity times λ is 12.1 × 10⁻¹⁶ Ω m² along a, 25.6 along b and 39.6 along c, with a harmonic mean of 20.4."]}, "run_times": {"this_property": ["r²SCAN single point with band energies (9 atoms, 256 k-points, bands at 84 k-points): 36 s on 4 vCPUs (AMD EPYC).", "r²SCAN single point with band energies, 2 runs (9 atoms, 256 k-points): 17 s (bands at 215 k-points) and 26 s (bands at 320 k-points) on 16 vCPUs (AMD EPYC).", "BoltzTraP2, band interpolation and Boltzmann transport, 2 runs (9 atoms, 8 bands): 4 s (84 irreducible k-points) and 4 s (215 irreducible k-points) on 4 vCPUs (AMD EPYC).", "Together these used 14 vCPU-minutes."]}}